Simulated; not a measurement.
{"formula": "CaBiGaO5", "space_group": "C2/c", "property": "spin–orbit splittings at the band edges", "method": {"name": "r²SCAN with spin–orbit coupling", "program": "dft", "known_error": "In our tests on 11 semiconductors with no atom heavier than tellurium, r²SCAN's split-off energies were typically 5% under the measured ones (in Carrier and Wei, arXiv:cond-mat/0403409), while its gaps are usually too narrow, and its spin splittings have had only one test against measurement (Sakano et al., arXiv:1205.3005)."}, "notes": ["The bands, and so the gap, were made self-consistent with spin–orbit coupling, with no atom moved.", "The crystal has an inversion, which with time reversal keeps every level twofold, so no band's spins are split.", "The remaining notes are on the crystal's structure and ground state.", "The gap in r²SCAN is typically 20 to 30% too narrow, by our tests."], "structure": {"cell": {"a": 6.861, "b": 9.309, "c": 7.537, "beta": 114.34}, "sites": [["Ca", "4e", 0, 0.339, 0.25], ["Bi", "4a", 0, 0, 0], ["Ga", "4e", 0, 0.6855, 0.25], ["O", "4e", 0, 0.0924, 0.25], ["O", "8f", 0.1185, 0.2044, 0.6176], ["O", "8f", 0.1801, 0.4461, 0.9244]], "relaxed_in": "r²SCAN", "starting_structure": "a calculated one from the Alexandria database"}, "values": {"r²SCAN_gap_without_the_coupling_eV": 1.74, "r²SCAN_gap_with_the_coupling_eV": 1.77, "valence_top_at": "Γ", "conduction_bottom_at": "Γ", "valence_spin_splitting_meV": 0, "valence_spin_splitting_coefficient_α_eV_Å": 0, "conduction_spin_splitting_meV": 0, "conduction_spin_splitting_coefficient_α_eV_Å": 0}, "ground_state": {"method": "r²SCAN", "program": "dft", "energy_above_hull_meV_per_atom": 2, "magnetic_order": "none"}, "notes_on_the_results": {"notes": ["Without the coupling, neither edge is a threefold level that lies clear of the other bands, so no split-off energy is given."]}, "run_times": {"this_property": ["r²SCAN+SOC single point with band energies (16 atoms, 45 k-points, with a search for the band edges over many further k-points): 18 s on 16 vCPUs (AMD EPYC)."]}}